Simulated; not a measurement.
{"step": "AlHI* → AlH* + I*", "face": "RhAl(110)", "about": "Part of a network of reactions for the thermal atomic layer deposition of RhAl on itself. The slab was cut from the crystal at rev-vdW-DF2's lattice (a = 2.990 Å), and is 6.4 Å thick, with its lowest 50% of atoms held and Al and Rh outermost. In rev-vdW-DF2 it had the lowest surface energy of 8 endings of 5 low-index faces that aren't polar, each in its smallest cell, at chemical potentials midway between those of the film's equilibria with its two neighbouring solids. In rev-vdW-DF2's tests of this slab with Cl, CO and an adatom, a finer k-mesh than the energies' moved an energy of adsorption by up to 0.04 eV (2.3%), a wider cell (where the site was the same) by 0.009 eV (0.5%), and more held layers by 0.06 eV (3.7%), where the percentages are of those energies' mean size.", "method": "Plane-wave PAW DFT in our DFT code. rev-vdW-DF2 made the structures and vibrations, from starts that learned potentials proposed, and r²SCAN+rVV10, optB88-vdW and RPBE are single points on those structures. optB88-vdW is close kin to rev-vdW-DF2, so their agreement shows little, and RPBE has no dispersion, so it binds large fragments too weakly. A star marks what is adsorbed. Each fragment is alone in its cell on a clean face, where a film that grows is crowded and rough. Energies are electronic, with no zero-point energy unless they say so. The slab is Al32Rh32, with its lowest 32 atoms held, in a cell of 1.01 nm² by 25 Å, with a dipole correction. Its k-mesh is 2×2 shifted for structures and 3×3 for energies, which are extrapolated from a Gaussian smearing of 0.2 eV. Each energy had a search for lower electronic states. rev-vdW-DF2's also tested for a magnet, and the other methods have spin only where it found one. Wavenumbers are with the slab held still, so by the reduced mass the stretch of a bond to one of its atoms is too low, by up to about half where that atom is much the lighter. Reactants and products are each at their lowest found, and apart, from runs that aren't among those timed here. Atoms count as bonded within 1.22 times the sum of their covalent radii plus 0.1 Å, and hollows of different stacking aren't told apart.", "search": "The learned potential PET-MAD began 36 scans and 80 guesses with the bonds half made, and refined the lowest, which it also tried at 24 other places. Another learned potential climbed from 32 copies of the lowest tops. A second search began from a low pose of AlHI* that DFT had relaxed, and DFT also tried pulling that apart. DFT tried 2 of the lowest paths, and a lower one may exist. Moves between sites and conformers are taken to be faster than the step. One calculator jumped between all these structures, which is the likely cause of any warning on its trajectory's energy.", "known_errors": ["Against 15 barriers of small molecules on Ru, Rh, Ir and NiAl, derived from measurements (three are those of functionals that match molecular beams, one of them RPBE), the mean absolute error was 0.41 eV (46% of the mean size) in rev-vdW-DF2, 0.50 (55%) in r²SCAN+rVV10, 0.35 (39%) in optB88-vdW and 0.16 (18%) in RPBE. On average rev-vdW-DF2 put the 7 from the gas 0.56 eV (77%) too low, the 5 splittings on the surface 0.29 eV (31%) too low and the 3 recombinations 0.28 eV (22%) too high. In rev-vdW-DF2, 29 differences between them of over 0.2 eV (0.87 on average) were 58% off, and 86% had the right sign. So rev-vdW-DF2 missed our pass mark (0.2 eV and 25%, with differences under 50% off and 85% right in sign). RPBE met it. Trends between faces are barely tested. No measured case had a halogen, a precursor or a large ligand, or was on Mo or a silicide.", "In all 26 whole reactions that were checked against tabulated enthalpies (of metal halides, carbonyls and RuO₄), all four methods put the way from the gaseous precursor to the film too far uphill, by a mean 1.6 to 1.9 eV a molecule (47% to 57% of the mean size). Their spread doesn't show this error, and how it's shared among the steps is unknown.", "A random 162 steps were searched again on PET-MAD alone, about three times as hard and from another seed. In rev-vdW-DF2 its top was over 0.1 eV lower (about 14% of a typical barrier) in 24, and that much higher in 11. Only 10 of the lower ones were converged saddles that lead to the products, and those were at most 0.5 eV lower.", "As a test of the program alone, VASP made r²SCAN+rVV10 single points on the same structures for 1099 steps of smaller fragments without spin. Its barriers differed from our DFT code's by a mean 0.004 eV (0.6% of their mean size), and by at most 0.03."], "outcome": "The top is a saddle that was converged on DFT's forces, with a negative curvature along its mode. DFT relaxations from its two sides gave the structures before and after it. Those could stop at 0.05 eV/Å, so either may be a shelf and no true minimum.", "top_above_the_reactants_eV": {"rev-vdW-DF2": 0.5, "r²SCAN+rVV10": 0.56, "optB88-vdW": 0.52, "RPBE": 0.79, "range": "0.29 eV, 49% of their mean size (0.06 eV without RPBE)"}, "reaction_energy_eV": {"rev-vdW-DF2": -0.1, "r²SCAN+rVV10": -0.05, "optB88-vdW": -0.09, "RPBE": 0.18, "range": "0.28 eV, 267% of their mean size (0.05 eV without RPBE)", "signs": "differ, but only by RPBE's"}, "rates": {"about": "By transition-state theory, at kT/h over the highest in free energy of the top and the two sides, with no tunnelling, diffusion or count of equivalent paths. Where two fragments meet, a constant is per site, and is to be multiplied by both coverages. The adsorbate's atoms vibrate harmonically on a rigid slab, with imaginary modes and those under 50 cm⁻¹ raised to that, which understates the entropy of what is loosely bound.", "°C": [200, 300, 400], "forward": {"rev-vdW-DF2_zero_point_change_to_the_top_eV": -0.01, "rev-vdW-DF2_prefactor_over_the_top_at_300_°C_per_s": "1.3e+12", "log10_rate_constant_per_s": {"rev-vdW-DF2": [6.8, 7.8, 8.4], "r²SCAN+rVV10": [6.2, 7.3, 8.0], "optB88-vdW": [6.6, 7.6, 8.2], "RPBE": [3.8, 5.3, 6.3], "range": [3.0, 2.5, 2.1], "range_without_RPBE": [0.6, 0.5, 0.4]}}, "backward": {"rev-vdW-DF2_zero_point_change_to_the_top_eV": -0.01, "rev-vdW-DF2_prefactor_over_the_top_at_300_°C_per_s": "1.4e+12", "log10_rate_constant_per_s": {"rev-vdW-DF2": [5.8, 6.9, 7.7], "r²SCAN+rVV10": [5.7, 6.8, 7.6], "optB88-vdW": [5.7, 6.8, 7.6], "RPBE": [5.7, 6.8, 7.6], "range": [0.1, 0.1, 0.1], "range_without_RPBE": [0.1, 0.1, 0.1]}}}, "in_rev-vdW-DF2": {"apart": {"AlHI*": "Al to 2 Al and 2 Rh; H to 1 Rh", "AlH*": "Al to 2 Al and 2 Rh", "I*": "I to 1 Al and 2 Rh"}, "along_the_path": {"before": {"eV_against_the_top_on_the_structures_mesh": -0.49, "parting_Al1–I3_Å": 2.48, "bonded": "Al to 2 Al and 2 Rh; H to 1 Rh"}, "top": {"eV_against_the_top_on_the_structures_mesh": 0.0, "parting_Al1–I3_Å": 2.73, "bonded": "Al to 2 Al and 2 Rh; H to 1 Rh; I to 1 Al"}, "after": {"eV_against_the_top_on_the_structures_mesh": -0.23, "parting_Al1–I3_Å": 3.67, "bonded": "Al to 2 Al and 2 Rh; H to 1 Rh; I to 1 Al and 2 Rh"}}, "at_the_top": {"bonds_to_the_slab_Å": {"Al1–Rh(s)": [2.38, 2.5], "Al1–Al(s)": [2.71, 3.14], "H2–Rh(s)": [1.68], "I3–Al(s)": [3.05]}, "own_bonds_Å": {"Al1–H2": 1.93, "Al1–I3": 2.73}, "bader_charge_e": 0.51, "bader_charges_e": {"Al1": 1.47, "H2": -0.37, "I3": -0.59}, "work_function_eV": {"clean": 5.05, "with_it": 4.67}, "d_band_centre_of_the_bonded_atoms_when_clean_eV": -1.61, "largest_move_of_a_slab_atom_Å": 0.21, "wavenumbers_cm-1": "33i 27 78 191 213 287 303 688 1581", "structure_Å": "Al1 0.00 0.00 1.81; H2 -0.87 -1.71 1.62; I3 -2.26 1.19 2.76; Al(s) -1.54 0.98 -0.19; Al(s) 2.03 -1.55 -0.02; Rh(s) -0.64 -1.55 -0.04; Rh(s) 1.09 0.90 -0.10"}}, "doubts": ["Some of these results are doubtful; see the notes after them."], "notes_on_the_results": {"doubts": ["AlHI* is 0.48 eV higher in rev-vdW-DF2 in the lowest pose found with no bond past the usual limit."]}, "run_times": ["a search for a fragment's poses with the learned potential PET-MAD (67 atoms): 95 s on 16 vCPUs (AMD EPYC).", "a search for a step's saddles with the learned potential PET-MAD, 2 runs (67 atoms): 589 to 1,180 s each on 16 vCPUs (AMD EPYC, Intel Xeon).", "rev-vdW-DF2 search for a saddle and its ends in our DFT code, with the learned potential PET-MAD choosing the steps, 5 runs (67 atoms): 168 to 1,183 s each on 16 vCPUs (AMD EPYC, Intel Xeon).", "rev-vdW-DF2 relaxation of a slab in our DFT code (64 atoms): 21 s on 16 vCPUs (AMD EPYC).", "rev-vdW-DF2 single point on a slab in our DFT code, with a search for lower electronic states, 3 runs (64 to 67 atoms): 12 to 161 s each on 16 vCPUs (AMD EPYC).", "r²SCAN+rVV10 single point on a slab in our DFT code, with a search for lower electronic states, 2 runs (64 to 67 atoms): 72 to 192 s each on 16 vCPUs (AMD EPYC, Intel Xeon).", "optB88-vdW single point on a slab in our DFT code, with a search for lower electronic states, 2 runs (64 to 67 atoms): 21 to 50 s each on 16 vCPUs (AMD EPYC, Intel Xeon).", "RPBE single point on a slab in our DFT code, with a search for lower electronic states, 2 runs (64 to 67 atoms): 18 to 59 s each on 16 vCPUs (AMD EPYC, Intel Xeon).", "searches for saddles and their ends with a learned potential, and not DFT (67 atoms): 4 s on one shared H100.", "rev-vdW-DF2 force constants of an adsorbate by finite differences in our DFT code (67 atoms): 181 s on 16 vCPUs (AMD EPYC)."]}